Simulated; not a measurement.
{"formula": "YMnRuGe2", "space_group": "I-4m2", "property": "magnetic ground state among collinear orders", "method": {"name": "r²SCAN", "program": "dft", "known_error": "On metals of V to Ni other than oxides and halides in our tests, it told rightly whether a magnet has a net moment or is an antiferromagnet in 82 of 96, made strong magnets' net moments 14% too large on average, and gave moments to 13 of 22 that have no magnetic order. Its competing phases and elements may have used any of our builds. Put on one zero, their energies agreed within 0.13 meV per atom in nine of ten, but about one magnetic run in fifty ended in another state."}, "notes": ["The moments are spins alone, and a site's is that within a sphere whose radius is about 0.4 of its atom's shortest bond.", "The polarisation is averaged over about 0.1 eV.", "Moments that are too large can reverse the polarisation's sign, as they do in iron.", "In our tests r²SCAN made most magnetic metals' net moments too large, a few by over half. A weak moment can be several times too large, and even a large one may not be real."], "caution": "Some of these results are doubtful; see the notes after them.", "structure": {"cell": {"a": 4.024, "c": 10.745}, "sites": [["Y", "2a", 0, 0, 0], ["Mn", "2c", 0, 0.5, 0.25], ["Ru", "2d", 0, 0.5, 0.75], ["Ge", "4e", 0, 0, 0.382]], "relaxed_in": "r²SCAN", "starting_structure": "a calculated one from the Alexandria database"}, "values": {"magnetic_order": "ferromagnetic", "kind_of_order_is_decided_in_this_method": true, "net_moment_μB_per_formula_unit": 2.9, "magnetisation_T": 0.39, "site_moments_μB": {"Y": -0.1, "Mn": 3.26, "Ru": -0.07, "Ge": -0.06}, "spin_polarisation_at_fermi_level_percent": 25, "list_of_orders": [{"order": "parallel spins", "energy_meV_per_magnetic_atom": 0}, {"order": "spins opposed in none of the Mn–Mn pairs at 4.03 Å and half at 6.07 Å", "energy_meV_per_magnetic_atom": 24}, {"order": "spins opposed in none of the Mn–Mn pairs at 4.03 Å and all at 6.07 Å", "energy_meV_per_magnetic_atom": 53}, {"order": "spins opposed in half of the Mn–Mn pairs at 4.03 Å and half at 6.07 Å", "energy_meV_per_magnetic_atom": 80}, {"order": "spins opposed in all of the Mn–Mn pairs at 4.03 Å and half at 6.07 Å", "energy_meV_per_magnetic_atom": 180}]}, "ground_state": {"method": "r²SCAN", "program": "dft", "energy_above_hull_meV_per_atom": 0}, "notes_on_the_results": {"notes": ["By their coarse meshes of k-points, the list's energies can be several meV off.", "This is the lowest state found from five collinear starts. The list's distances and energies, per Mn, are from rougher runs with fewer k-points, on the structure relaxed from parallel spins. With the two compared states relaxed and with the full k-points, the best other state of short period (spins opposed in none of the pairs at 4.03 Å and all at 6.07 Å) lies 37 meV per Mn higher. An order that turns over less often, as with two layers up and two down, or unevenly, as with one spin in four, lies closer to parallel spins, at +15.5 meV per Mn with the full k-points, but isn't counted as the best other state."]}}